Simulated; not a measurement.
{"formula": "La3Pd2In3", "space_group": "C2/m", "property": "Bader charges", "method": {"name": "r²SCAN, with Bader's analysis of the density", "program": "our DFT code", "known_error": "In our tests on over 100 crystals, our DFT code's and VASP's mean charges of an element differed by 0.01 e in the median, and by about 0.3 e at most, in perchlorates, where our DFT code's match a calculation with all the electrons."}, "notes": ["Sites are numbered by element in the order of the structure's list, and are given only where an element's atoms differ by 0.05 e or more.", "A Bader charge is not an oxidation state: in a salt it's usually smaller, and in an alloy it also counts how the atoms share the space.", "Our own script averages the atoms' charges, and gives any maximum of the density on a bond between two like atoms of a non-metal or metalloid to those atoms.", "Electrons between the atoms, as in an electride, count as an atom's unless the density has a maximum there."], "caution": "The crystal's structure or ground state is in some doubt; see the notes after the results.", "values": {"mean_charges_e": {"La": 1.34, "Pd": -1.07, "In": -0.62}, "charges_of_unlike_sites_e": {"La1": 1.22, "La2": 1.39, "In1": -1.06, "In2": -0.41}, "mean_basin_volumes_Å3": {"La": 24.8, "Pd": 23.6, "In": 30.6}}, "structure": {"cell": {"a": 17.452, "b": 4.69, "c": 5.326, "beta": 101.82}, "sites": [["La", "2a", 0, 0, 0], ["La", "4i", 0.1592, 0, 0.5914], ["Pd", "4i", 0.2232, 0, 0.1289], ["In", "2d", 0, 0.5, 0.5], ["In", "4i", 0.3616, 0, 0.923]], "relaxed_in": "r²SCAN", "starting_structure": "a calculated one from the Alexandria database"}, "ground_state": {"method": "r²SCAN", "program": "our DFT code", "energy_above_hull_meV_per_atom": 68, "magnetic_order": "none"}, "notes_on_the_results": {"notes": ["The remaining notes are on the crystal's structure and ground state.", "Another structure of this formula, one from Alexandria in space group P-62m, lies 17 meV per atom below the crystal."]}, "run_times": {"this_property": ["Our DFT code, r²SCAN single point with Bader charges (8 atoms, 450 k-points): 31 s on 16 vCPUs (Intel Xeon)."]}}